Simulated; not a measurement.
{"formula": "RuRhGa2", "space_group": "Fm-3m", "property": "orbital make-up of the electronic states", "method": {"name": "r²SCAN, with Löwdin's projections of the states", "program": "our DFT code", "known_error": "In our tests on 61 crystals, our DFT code and VASP agreed within 0.05 eV on a centre and 1 point on a share nine times in ten, but another choice of orbitals often changes a share by 10 to 60% of itself, and typically moves a centre by 0.1 eV, or by 0.3 for an early metal's d and 0.7 for a metal's p."}, "notes": ["Our DFT code projects the states on free atoms' orbitals, made orthogonal by Löwdin's method, and our own script averages over energy, so counts and shares are approximate.", "A shell's centre is the mean energy of the middle 80% of its filled states, over all its element's atoms, and its marks are the means around their 10% and 90% points. Its count includes its share of the bonds, so a formally empty shell has one too.", "Energies are from the Fermi level, and states are counted down to −12 eV, or −17 for Ga 4s and Ga 4p. A shell may have gaps between its marks, so its centre is a mean and needn't be a level. Weight in a distant band can pull a mark far out, and the centre too.", "Densities of states are of both spins, and are converged to about 5%, except beside narrow peaks and in dips. Those at the Fermi level are averaged over about 0.1 eV, so beside a steep edge they take in its tail.", "The rest of the states lies in shells that aren't named, such as most elements' outer s, or in no orbital, as between the atoms. Most metals' empty p shells aren't projected on, so their neighbours' counts and shares take in part of that weight."], "values": {"filled_shells": {"Ru 4d": {"electrons_per_atom": 7.5, "centre_eV": -2.13, "lower_mark_eV": -5.2, "upper_mark_eV": -0.7}, "Rh 4d": {"electrons_per_atom": 8.4, "centre_eV": -2.74, "lower_mark_eV": -5.3, "upper_mark_eV": -0.9}, "Ga 4s": {"electrons_per_atom": 0.9, "centre_eV": -7.72, "lower_mark_eV": -9.8, "upper_mark_eV": -4.9}, "Ga 4p": {"electrons_per_atom": 2.0, "centre_eV": -4.28, "lower_mark_eV": -8.3, "upper_mark_eV": -1.4}}, "states_at_the_fermi_level_per_eV_per_atom": 0.25, "mean_states_per_eV_per_atom_in_ranges_from_the_fermi_level": {"−1.5 to 0 eV": 0.97, "−0.3 to 0 eV": 0.29, "0 to 0.3 eV": 0.24, "0 to 1.5 eV": 0.26}, "shares_at_the_fermi_level_percent": {"Ru 4d": 48, "Rh 4d": 24, "Ga 4p": 19, "Ga 4s": 4, "the rest": 6}, "states_at_the_fermi_level_per_eV_per_atom_of_its_element": {"Ru 4d": 0.49, "Rh 4d": 0.24, "Ga 4s": 0.018, "Ga 4p": 0.095}}, "structure": {"cell": {"a": 5.991}, "sites": [["Ru", "4a", 0, 0, 0], ["Rh", "4b", 0.5, 0.5, 0.5], ["Ga", "8c", 0.25, 0.25, 0.25]], "relaxed_in": "r²SCAN", "starting_structure": "a calculated one from the Open Quantum Materials Database"}, "ground_state": {"method": "r²SCAN", "program": "our DFT code", "energy_above_hull_meV_per_atom": 0, "magnetic_order": "none"}, "notes_on_the_results": {"notes": ["Within 1.5 eV of the Fermi level the density of states, per eV and atom and averaged over about 0.1 eV, is highest (2.00) at −1.10 eV. It stays above half of that from −1.33 to −0.58 eV. Within 1.5 eV of the Fermi level it is lowest (0.18) at +0.70 eV."]}, "run_times": {"this_property": ["Our DFT code, r²SCAN single point with density of states (4 atoms, 10×10×10 k-mesh, 19×19×19 k-mesh for the density of states): 12 s on 4 vCPUs (AMD EPYC)."]}}